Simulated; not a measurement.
{"formula": "Mn2Co2NiPtGa2", "space_group": "P-4m2", "property": "relaxed structure and formation energy", "method": {"name": "r²SCAN", "program": "dft", "known_error": "On magnetic metals in our tests, it missed measured formation enthalpies by 0.08 eV per atom and volumes by 2% on average. Its competing phases and elements may have used any of our builds. Put on one zero, their energies agreed within 0.13 meV per atom in nine of ten, but about one magnetic run in fifty ended in another state."}, "notes": ["A learned potential took the relaxation's first steps, and DFT finished it. No distortion of lower symmetry was looked for, except any that an order of spins or orbitals brings, so the crystal may be unstable against one.", "The values with spin–orbit coupling rest on a further run, with no atom moved and the spins started along c. All the others leave it out.", "The hull is built from a list of measured and predicted phases of these elements, in the same method. Most of those were relaxed by a learned potential and then loosely by DFT, which in a few left the potential's cell as it was.", "In our tests the cohesive energies of 22 transition metals missed by 0.4 eV per atom on average, and a compound carries its elements' errors in proportion.", "The states at the Fermi level are averaged over about 0.1 eV.", "A label such as Co1 counts that element's sites, in the structure's order.", "Our list of phases has no other structure of this formula, so none was compared.", "r²SCAN puts the magnetic metals Cr, Fe and Co too low in energy beside many of their compounds, so one that has been made can seem unstable, most of all where that element is among its competing phases. In our tests, the formation energies of CoSb, Co₂P, Zr₂Co, HfCo₂, FeGe, FeSi and Cr₃Si lay about 0.1 to 0.2 eV per atom above measured ones, but those of Pt's alloys with Cr or Fe (CrPt₃, FePt, FePt₃ and Fe₃Pt) lay about as far below.", "r²SCAN can give a metal moments that are too large, or that the real one lacks, and can choose the wrong order."], "values": {"formation_energy_eV_per_atom": -0.439, "energy_above_hull_meV_per_atom": 0, "cohesive_energy_eV_per_atom": 4.43, "band_gap_eV": 0.0, "states_at_fermi_level_per_eV_per_atom": 0.26, "unenhanced_sommerfeld_coefficient_mJ_per_K2_per_mol_of_atoms": 0.62, "density_g_per_cm3": 10.22, "volume_Å3_per_atom": 12.61, "magnetic_order": "ferromagnetic", "kind_of_order_is_decided_in_this_method": true, "net_moment_μB_per_formula_unit": 10.19, "formation_energy_with_spin_orbit_eV_per_atom": -0.435, "band_gap_with_spin_orbit_eV": 0.0, "states_at_fermi_level_with_spin_orbit_per_eV_per_atom": 0.26, "dimensions_of_bonding": 3, "is_polar": false, "nearest_neighbours_Å": {"Co–Ga": 2.5, "Mn–Co": 2.5, "Mn–Ni": 2.5, "Pt–Ga": 2.58}, "neighbours": {"Mn": "4 Co (2 at 2.50 and 2 at 2.58 Å), 2 Ni at 2.50 Å, 2 Pt at 2.58 Å and 5 Ga (1 at 2.82 and 4 at 2.92 Å)", "Co1": "4 Mn at 2.50 Å, 4 Ga at 2.50 Å, 4 Ni at 2.92 Å and 2 Pt at 2.95 Å", "Co2": "4 Ga at 2.58 Å, 4 Mn at 2.58 Å, 4 Pt at 2.92 Å and 2 Ni at 2.95 Å", "Ni": "4 Mn at 2.50 Å, 4 Ga at 2.50 Å and 6 Co (4 at 2.92 and 2 at 2.95 Å)", "Pt": "4 Ga at 2.58 Å, 4 Mn at 2.58 Å and 6 Co (4 at 2.92 and 2 at 2.95 Å)", "Ga": "4 Co (2 at 2.50 and 2 at 2.58 Å), 2 Ni at 2.50 Å, 2 Pt at 2.58 Å and 5 Mn (1 at 2.82 and 4 at 2.92 Å)"}, "lowest_mixture_of_other_formulas": [{"formula": "MnCoNiGa", "space_group": "F-43m", "share_of_atoms": 0.5, "formation_energy_eV_per_atom": -0.369, "structure_is_from": "OQMD"}, {"formula": "MnCo4Ga", "space_group": "P3m1", "share_of_atoms": 0.188, "formation_energy_eV_per_atom": -0.163, "structure_is_from": "our own calculations"}, {"formula": "MnPt", "space_group": "P4/mmm", "share_of_atoms": 0.125, "formation_energy_eV_per_atom": -0.76, "structure_is_from": "the Materials Project"}, {"formula": "PtGa2", "space_group": "Fm-3m", "share_of_atoms": 0.094, "formation_energy_eV_per_atom": -0.63, "structure_is_from": "the Materials Project"}, {"formula": "MnPtGa", "space_group": "P6_3/mmc", "share_of_atoms": 0.094, "formation_energy_eV_per_atom": -0.656, "structure_is_from": "the Materials Project"}], "energy_above_that_mixture_meV_per_atom": -8}, "structure": {"cell": {"a": 4.132, "c": 5.908}, "sites": [["Mn", "2g", 0, 0.5, 0.2384], ["Co", "1a", 0, 0, 0], ["Co", "1c", 0.5, 0.5, 0.5], ["Ni", "1b", 0.5, 0.5, 0], ["Pt", "1d", 0, 0, 0.5], ["Ga", "2g", 0, 0.5, 0.7613]], "relaxed_in": "r²SCAN", "before_relaxation": {"source": "a calculated one from the Open Quantum Materials Database", "space_group": "P-4m2", "cell": {"a": 4.159, "c": 5.888}, "sites": [["Mn", "2g", 0, 0.5, 0.2385], ["Co", "1a", 0, 0, 0], ["Co", "1c", 0.5, 0.5, 0.5], ["Ni", "1b", 0.5, 0.5, 0], ["Pt", "1d", 0, 0, 0.5], ["Ga", "2g", 0, 0.5, 0.7624]]}}, "notes_on_the_results": {"notes": ["The formation energy is relative to antiferromagnetic δ-Mn (lower in r²SCAN than its usual form), ferromagnetic fcc Co (lower in r²SCAN than its usual form), ferromagnetic fcc Ni, fcc Pt and α-Ga."]}, "run_times": {"relaxation_and_ground_state": ["The learned potential PET-OMat, first guess at the structure, which DFT may not use (8 atoms): 7 s on 4 vCPUs (Intel Xeon).", "r²SCAN single point, 11 runs (8 atoms, spin-polarised): from 10 s (96 k-points) to 61 s (490 k-points, light settings) on 4 vCPUs (AMD EPYC), summing to 5.5 min.", "r²SCAN single point, 7 runs (16 atoms, spin-polarised, light settings): from 12 s (256 k-points) to 35 s (245 k-points) on 16 vCPUs (AMD EPYC), summing to 2.4 min.", "r²SCAN relaxation, 2 runs (8 atoms, 392 k-points, spin-polarised, 5 steps): 10 to 14 s each on 16 vCPUs (AMD EPYC).", "r²SCAN single point with band energies (8 atoms, 864 k-points, bands at 207 k-points, spin-polarised): 21 s on 16 vCPUs (AMD EPYC).", "r²SCAN single point with density of states (8 atoms, 245 k-points, 1,960-point k-mesh for the density of states, spin-polarised): 17 s on 16 vCPUs (AMD EPYC).", "r²SCAN+SOC single point with density of states (8 atoms, 245 k-points, 1,960-point k-mesh for the density of states): 37 s on 16 vCPUs (AMD EPYC).", "Together these used 87 vCPU-minutes."]}}